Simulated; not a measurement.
{"formula": "BiCrAsO6", "space_group": "C2", "property": "magnetocrystalline anisotropy and orbital moments", "method": {"name": "r²SCAN with spin–orbit coupling, in the projected form, by second variation", "program": "dft", "known_error": "Our tests hardly cover such a crystal, and so don't give its error. r²SCAN has no unique form for spins that can tilt. On 60 random magnets with small cells, in the DFT code but with older PAW data and coarser k-meshes, the spin–orbit part in its multicollinear form, which we trust less, differed from the projected form's by a median of 21%, and had the other sign for 6. In the projected form, second variation came within 10% of self-consistent runs for 56 of the 58 of those that had both."}, "notes": ["These values belong to the calculated collinear order, which may well not be the real one, and another order would have others.", "With so heavy an element, second variation can be a third off a self-consistent result.", "The anisotropy is for 0 K, and includes the dipolar energy. We haven't tested the orbital moments against measurements.", "An element's sites are numbered as they come in the structure.", "The remaining notes are on the crystal's structure and ground state.", "The ground state's two gaps alone don't show whether spin–orbit coupling has inverted the bands.", "r²SCAN+U can choose the wrong magnetic order, or give one to a crystal that really has none."], "caution": "Some of these results are doubtful; see the notes after them.", "values": {"anisotropy_constant_MJ_per_m3": 0.08, "anisotropy_energy_meV_per_magnetic_atom": 0.054, "easy_axis": "[0.71 0.26 1]", "hard_axis": "[1 −0.03 −0.69]", "direction_is_clear_of_the_known_error": null, "orbital_moments_μB": {"spins along [0.71 0.26 1]": {"Cr": -0.035}, "spins along [−0.30 1 −0.57]": {"Cr": -0.031}}}, "structure": {"cell": {"a": 5.029, "b": 8.532, "c": 4.974, "beta": 91.23}, "sites": [["Bi", "2a", 0, 0, 0], ["Cr", "2b", 0, 0.6654, 0.5], ["As", "2b", 0, 0.3236, 0.5], ["O", "4c", 0.1253, 0.4847, 0.705], ["O", "4c", 0.1793, 0.1814, 0.7114], ["O", "4c", 0.2002, 0.7993, 0.7089]], "relaxed_in": "r²SCAN+U (U = 1 eV on Cr)", "starting_structure": "a calculated one from the Alexandria database"}, "ground_state": {"method": "r²SCAN+U", "program": "dft", "energy_above_hull_meV_per_atom": 42, "magnetic_order": "antiferromagnetic"}, "notes_on_the_results": {"notes": ["In the calculated order, spins are opposed in half of the Cr–Cr pairs at 4.95 Å and in none at 4.97 Å. The real crystal's pattern can be another.", "These values may be far off, even in sign, since it is an insulator whose Cr has 2 of one spin's d orbitals, and none of the other's, over 80% full.", "Spin–orbit coupling is added to the collinear state by second variation. In r²SCAN the spin moments within atomic spheres are Cr ±1.64, O3 ±0.06 μB. This calculation leaves out the U, so its moments and gap differ from the ground state's. Without spin–orbit coupling, and on a rough k-mesh, the gap is about 0.7 eV.", "The easiest direction comes out as [0.71 0.26 1]. Spins along [−0.30 1 −0.57] cost 0.054 meV per magnetic atom more, and along [1 −0.03 −0.69], the hardest, 0.156. The barrier between the first two is K = 0.080 MJ/m³. In our tests on insulators semilocal functionals have missed by as much as this K, so which direction is easiest is in some doubt. The order has less symmetry than the crystal, and this is for the domain whose spins are reversed by the shortest step along [1 −1 0] and kept by that along [110].", "In meV per magnetic atom, the energy along [−0.30 1 −0.57] less that along [0.71 0.26 1] is made of +0.050 from spin–orbit coupling in second variation and +0.003 from the dipolar fields between the atoms (without a sample's shape). Half the change in each element's spin–orbit energy is Bi +0.039, Cr +0.018, As −0.002, O −0.002. That splits what two elements cause together equally between them, and would add up to the first part if second order were exact.", "Orbital moments are means over a site's atoms, projected on orthogonalised (Löwdin) atomic orbitals, in second variation, and positive where parallel to the atom's spin.", "The dipolar part is summed over the spin density of the run without spin–orbit coupling. It leaves out each atom's field on itself, taking an atom to be all the points that lie nearest to it.", "In its projected form, r²SCAN sees the spin density only along the direction that is being tested, so a tilt of the spins away from that direction has no exchange field.", "The finest k-mesh has 512 points, with a smearing of 0.05 eV. The directions are compared by their free energies at that smearing. The PAW data and the cutoff, of 594 eV, are the defaults of the DFT code.", "The remaining notes are on the crystal's structure and ground state.", "In our tests on oxides of tetravalent or pentavalent Cr, so narrow a gap in r²SCAN with a U was typically a quarter of HSE06's. So it may be several times too narrow, though the only one that we could set against measurement was too wide."]}, "run_times": {"this_property": ["r²SCAN single point (18 atoms, 64 k-points, spin-polarised): 79 s on 4 vCPUs (Intel Xeon).", "NumPy and SciPy, dipolar sum over the spin density: 20 s on 4 vCPUs (Intel Xeon).", "r²SCAN single point with force-theorem magnetic anisotropy, continued from the converged state, 2 runs (18 atoms, 64 k-points, spin-polarised): 5.9 min and 24 min (512-point k-mesh for the non-self-consistent bands) on 4 vCPUs (Intel Xeon).", "Together these used 2.1 vCPU-hours."]}}